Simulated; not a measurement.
{"formula": "IrZn5", "space_group": "Cmmm", "property": "Mössbauer parameters", "of": {"nucleus": "193Ir"}, "method": {"name": "r²SCAN", "program": "dft", "known_error": "These runs use's own PAW data, which differ from the ground state's."}, "notes": ["Spin–orbit coupling is left out, which can move the gradients at and beside Ir. In our tests it moved some heavy elements' by next to nothing, and Bi's in Bi₂Se₃ by over half."], "structure": {"cell": {"a": 3.802, "b": 11.584, "c": 3.747}, "sites": [["Ir", "2a", 0, 0, 0], ["Zn", "2c", 0.5, 0, 0.5], ["Zn", "4i", 0, 0.3374, 0], ["Zn", "4j", 0, 0.1662, 0.5]], "relaxed_in": "r²SCAN", "starting_structure": "a calculated one from the Alexandria database"}, "values": {"sites": {"Ir": {"isomer_shift_mm_per_s": -0.91, "quadrupole_splitting_mm_per_s": -0.75, "Vzz_1e21_V_per_m2": -4.46, "asymmetry": 0.76, "Vzz_axis": "along b"}}}, "ground_state": {"method": "r²SCAN", "program": "dft", "energy_above_hull_meV_per_atom": 67, "magnetic_order": "none"}, "notes_on_the_results": {"notes": ["The parameters are for atoms at rest. Velocities are for the γ ray of 73 keV. The splitting has the sign of eQVzz, for the ground level's tabulated quadrupole moment Q of +751 mb (Stone, IAEA, INDC(NDS)-0833, 2021).", "At Ir, a coarser mesh of k-points changes the quadrupole splitting by 0.06 mm/s.", "By Löwdin's projections in the DFT code, Ir's d orbitals hold 8.67 electrons, and dxy + dx²−y² − (dxz + dyz)/2 − dz² is +0.03, with z along the axis of Vzz. These counts move charge from anions to cations, so they compare only between sites with like neighbours, and to about 0.03 electron. A positive imbalance makes Vzz more positive, but uneven p orbitals, which aren't counted, often outweigh it.", "The isomer shift is against Ir metal, from the density at the nucleus by a straight line that is fitted to the measured shifts of 7 sites. So few sites make the known error itself unsure, and five of them are complex ions, which we calculated in salts of our own choice."]}, "run_times": {"this_property": ["r²SCAN single point with electric field gradients (6 atoms, 4,500 k-points): 62 s on 4 vCPUs (Intel Xeon).", "r²SCAN single point with electric field gradients on a coarser k-mesh as a check (6 atoms, 2,304 k-points): 76 s on 4 vCPUs (Intel Xeon).", "r²SCAN single point (6 atoms, 972 k-points): 24 s on 4 vCPUs (AMD EPYC).", "Together these used 11 vCPU-minutes."]}}